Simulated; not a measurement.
{"formula": "KH", "space_group": "Fm-3m", "property": "point defect", "of": {"defect": "K vacancy"}, "method": {"name": "r²SCAN supercell at one k-point, searched from several starting structures in PBEsol, corrected for its size, and set against HSE06's band edges", "program": "VASP 6.6.1, with our DFT code for the band edges and the permittivity, and pydefect 0.10.1 for the correction", "known_error": "This sort of defect wasn't checked systematically, but donors' levels deeper than 0.1 eV were 0.4 eV from measured ones on average, and anion vacancies' 0.6 eV; formation energies were 0.5 eV off for Schottky and Frenkel pairs, nearly all in halides, and a like calculation of neutral oxygen vacancies was 0.8 eV off."}, "notes": ["The remaining notes are on the crystal's structure and ground state.", "The gap in r²SCAN is typically 20 to 30% too narrow, by our tests."], "caution": "Some of these results are doubtful; see the notes after them.", "values": {"host_band_gap_eV": 4.5, "stable_charges": [1, -1], "further_charges_may_be_stable": true, "transition_levels": [{"charges": "+1/-1", "above_valence_band_eV": 2.22, "below_conduction_band_eV": 2.28}], "formation_energy_with_fermi_level_at_valence_band_top_eV": {"+2": 0.26, "+1": -0.2, "-1": 4.24}, "formation_energy_with_fermi_level_in_mid_gap_eV": 1.99, "growth_for_these_energies": {"chemical_potentials_from_elements_at_0_K_eV": {"K": 0.0}, "in_equilibrium_with": ["elemental K"]}}, "structure": {"cell": {"a": 5.658}, "sites": [["K", "4a", 0, 0, 0], ["H", "4b", 0.5, 0.5, 0.5]], "relaxed_in": "r²SCAN", "starting_structure": "a measured one from the Crystallography Open Database"}, "ground_state": {"method": "r²SCAN", "program": "our DFT code", "energy_above_hull_meV_per_atom": 0, "magnetic_order": "none"}, "repeats": [{"of": "the study of a defect", "report": ["With r²SCAN, our DFT code recomputed the charge states that are stable or nearly so, on VASP's structures, with its own PAW files and elemental energies. The conditions of growth, the permittivity and HSE06's shift of the band edges weren't recomputed. Our DFT code's orbitals weren't examined, so VASP's runs decide which states count, and which of them move with a band edge. VASP's values are in brackets. Counting from the valence-band top, it has (+1/−1) at 2.24 eV (2.22 eV). The defect's formation energy in mid-gap is 2.00 eV (1.99 eV), and its emission peaks at 0.00 eV (0.00 eV). The light is that of the transition that was picked from VASP's levels, and its relaxation is 2.84 eV (2.86 eV).", "The light's figures are only for information in both codes.", "The repeat doesn't remove any doubt that the notes give."], "run_times": {"this_calculation": ["Our DFT code, r²SCAN single point, 5 runs (1 k-point): from 6 s (54 atoms) to 36 s (53 atoms, spin-polarised) on 4 vCPUs (Intel Xeon), summing to 92 s.", "pydefect, finite-size charge corrections, 3 runs: 2 to 3 s each on 4 vCPUs (Intel Xeon), summing to 7 s.", "Our DFT code, r²SCAN single point with band energies, 2 runs (2 atoms, 7×7×7 k-mesh): 3 s (bands at 37 k-points) and 3 s (bands at 26 k-points) on 4 vCPUs (Intel Xeon).", "Together these used 7.0 vCPU-minutes."]}}], "notes_on_the_results": {"notes": ["Charges from +3 to −1 were calculated, in a supercell of 54 atoms whose images lie 12.0 Å apart. There, at one mean-value k-point, away from Γ, VASP relaxed 13 defect structures with PBEsol, and then, with r²SCAN, the best at each charge that the defect held. A relaxation stops, often at its first step in the second functional, once it is predicted to gain under 4 meV more in the first or 8 meV in the second, and that gain is counted. One that runs out of steps may have up to 50 meV left. The size correction (after Kumagai and Oba) uses a static permittivity of 7.1.", "Aligned by the mean electrostatic potential, HSE06's valence-band top lies 0.46 eV below r²SCAN's, and its conduction-band bottom 0.17 eV above r²SCAN's, whose gap is 3.87 eV with the supercell's settings. Unless it is said below, a deep level stays put while those edges move, so its depth changes by that edge's shift.", "The level (+1/−1) takes more than one electron at once (negative U), and there the charge 0 lies 0.46 eV higher with its hole self-trapped (and its self-interaction taken out).", "At a charge of −1, its 6 nearest H (at first 2.83 Å away) move about 0.25 Å outwards. At a charge of +1, one H atom nearby moves 1.9 Å towards the site, and then has 1 H at 0.75 Å, while one other H atom moves 1.9 Å towards the site.", "By these energies the crystal can't form from H₂ at 1000 K and 1 bar (−0.71 eV for H), so the growth that needs the least of that gas is taken, whether or not it is the best.", "The following capture's numbers are only for information, and aren't settled, since one of its two states is never stable. At a charge of 0 the defect can capture an electron from the conduction-band bottom, which frees 2.74 eV. The atoms then rearrange, by 4.5 amu^½ Å in mass-weighted distance, and give 2.86 eV to phonons, which is more than that, so it gives off no light. Of that relaxation, 0.35 eV is the correction for the cell's size, mostly for the ions' polarisation beyond it. The motion and its forces are only those within the cell. An atom moves by 1.5 Å or more, so that distance is too long if a like site lies nearer. By the forces that set off that motion, the phonons' mean energy is 49 meV, and so the Huang–Rhys factor is 59. The two states' parabolas cross 0.00 eV up, which is the classical barrier to capture without light. Any error in HSE06's gap passes into these energies. This capture is at the level (0/−1), 1.76 eV above the valence-band top and 2.74 eV below the conduction-band bottom. That isn't among the levels above, since the state at a charge of 0 misses being stable by 0.46 eV where it comes nearest. In that state the hole traps itself. Two H that were 4.34 Å apart move by 1.8 Å each, and join into H₂ with a bond of 0.79 Å. The unpaired electron lies in and around the two sites that they came from, and the two H have 8% of the part of its orbital that lies within spheres about the atoms.", "At a charge of 0 the hole is trapped on the sites of two H that were 4.34 Å apart and have joined into H₂, and its level is taken to move with the valence-band top. The orbital beside those two H is unlike the valence band's, so a better functional would move the two differently, and the energy is less certain than usual. Zero-point motion, which is large for H, is left out.", "The charge 0 misses being stable by hardly more than its level is taken to move, if at all, so it may be stable, and the negative U isn't settled.", "With the Fermi level at the valence-band top, the formation energy is 2.48 eV at a charge of 0. By these runs that charge is never stable.", "With the Fermi level less than 0.20 eV above the valence-band top, or less than 0.26 eV below the conduction-band bottom, its energy is below zero, so it would form until it had pushed the Fermi level back.", "At a charge of +2, where it isn't stable, the last carriers may be the band's own, which only so small a cell holds near the defect. Only the nearest neighbours are listed, so longer bonds may be left out. HSE06 often makes so wide a gap too narrow, by a few tenths of an eV or, in the widest, by over 2 eV, so levels may lie further from one edge or both than is given, and one just inside the true gap may be missed. The edges' error also passes into the formation energies of charged states, and of those with a shallow or localised carrier.", "The remaining notes are on the crystal's structure and ground state.", "Learned potentials relaxed some other structures of this formula and put them higher, and DFT didn't calculate them, so one may still be lower."]}, "run_times": {"this_property": ["Our DFT code, r²SCAN single point, 2 runs (2 atoms): 2 s (9×9×9 k-mesh) and 4 s (6×6×6 k-mesh) on 4 vCPUs.", "Our DFT code, HSE06 single point with band energies (2 atoms, 5×5×5 k-mesh, bands at 1 k-point): 2 s on 16 vCPUs (Intel Xeon).", "Our DFT code, r²SCAN single point with band energies (2 atoms, 7×7×7 k-mesh, bands at 4 k-points): 6 s on 4 vCPUs (Intel Xeon).", "Our DFT code, r²SCAN DFPT Γ-point phonons, permittivity and Born charges with their ground state (2 atoms, 6×6×6 k-mesh, further k-points of its own for the field's response): 10 s on 4 vCPUs (Intel Xeon).", "pydefect, finite-size charge corrections, 23 runs: 2 to 3 s each on 4 vCPUs (AMD EPYC), summing to 48 s.", "Its runs, timed or not, include those on the perfect crystal, and any on an element, but not those behind its hull of competing phases."]}}